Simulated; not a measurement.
{"property": "adsorption energy", "adsorbate": "HfCp(NMe2)3", "adsorbate_name": "(cyclopentadienyl)tris(dimethylamido)hafnium", "adsorbate_formula": "C11H23HfN3", "surface": "a free monolayer of WS₂", "series": ["Adsorption of compounds of Hf on a free monolayer of WS₂, changing the ligands", "Adsorption of HfCp(NMe2)3 on layered materials, changing the material"], "definition": "The energy of the slab with one adsorbate, less those of the relaxed clean slab and the free adsorbate, so that a negative one means binding. It has no zero-point, thermal or spin–orbit term.", "method": "Plane-wave PAW DFT, with a dipole correction and Gaussian smearing of 0.01 eV, extrapolated to none. r²SCAN+rVV10 relaxed the slabs at a cutoff of 570 eV with a shifted 2×2 mesh. rev-vdW-DF2, RPBE-D3, HSE06-D3 and ωB97M-V are self-consistent single points on those structures, at 510 eV (570 for ωB97M-V). D3 is the dftd3 library's, with zero damping for RPBE and Becke–Johnson damping for HSE06. The free adsorbate is in a box, at Γ, relaxed from a conformer that the learned potential OrbMol chose. The DFT code's cutoffs are the middle of a smooth edge, and its single points have its search for lower electronic states. The slab's runs have no spin, and that with the adsorbate was tested for a magnetic state.", "slab": "The sheet has the bulk crystal's lattice, and one atom is held so that it can't drift. Its cell has 32 S and 16 W, and one adsorbate on one side, which is 0.72 per nm².", "search": "The learned potential PET-MAD with D3 and another learned potential proposed poses from 240 starts and 48 further moves. DFT took a few steps in 14 trials, and went on to relax 4. The search was for the whole molecule, and didn't look for its reactions, whose products may lie much lower. A further search with PET-MAD, from 80 more starts, let the molecule's ligands slip on its metal, and DFT's trials include its best whole poses. Starts were put in contact, so a barrier may lie between the gas and a structure here.", "known_errors": "Against 9 measured energies of hydrocarbons, N₂ and CO on graphite or graphene, r²SCAN+rVV10 passed our check. It missed them by 0.01 eV on average (3% of their mean), and changes between like cases by 0.02 eV (7%). The other methods' errors in the energies were 6% in rev-vdW-DF2 and 6% in RPBE-D3. None of those adsorbates had Hf, so this case counts as unchecked. In 76 adsorptions of molecules on silicon and, less often, its oxide and nitride, mostly weak ones, the mean differences from our values corrected to CCSD(T) were 8% (0.05 eV) for r²SCAN+rVV10, 10% for rev-vdW-DF2, 12% for ωB97M-V, 15% for RPBE-D3 and 17% for HSE06-D3. In 70 random cases, two searches that were at least as thorough as this one differed by over 0.05 eV in five (by up to 1.2 eV, or about 50%), and in a sixth only one of them found a minimum with the molecule whole. So a lower structure is missed in a few per cent or more. In 25 cases, 1.3 to 2 times the area moved the energy by 0.02 eV on average (1%), and 0.19 at most. In 27 cases on nine crystalline faces, a slab half as thick again moved it by 0.01 eV on average (1%) and 0.08 at most, but on rutile TiO₂(110) the thickness moved it by up to 0.3 eV (12%).", "adsorption_energy_eV": {"r²SCAN+rVV10": -0.74, "rev-vdW-DF2": -0.7, "RPBE-D3": -0.86, "HSE06-D3": -1.12, "ωB97M-V": -0.91}, "agreement": "The 5 functionals agree on the sign. They span 0.42 eV, or 57% of r²SCAN+rVV10's value.", "log10_of_the_desorption_rate_per_s": {"about": "Only an estimate, which takes the binding energy for the barrier. Its prefactor of 1e16 per second is assumed, and could be off by two or three powers of ten. Each 0.1 eV of error in the energy is about another, and r²SCAN+rVV10 mostly binds too strongly, so the true rate is probably higher, and may lie outside the range. A reaction may come first.", "150 °C": {"r²SCAN+rVV10": 7, "range_over_the_functionals": [3, 8]}, "300 °C": {"r²SCAN+rVV10": 9, "range_over_the_functionals": [6, 10]}}, "in_r²SCAN+rVV10": {"geometry": {"about": "A bond here is a distance within 0.4 Å of the sum of two covalent radii, or 0.3 Å with H.", "binding": "No atom of it is within bonding distance of the surface, and it has no ordinary hydrogen bond.", "pair_that_comes_nearest_to_a_bond_ang": {"adsorbate H to surface S": 2.76}, "height_of_its_lowest_C_over_the_outermost_S_ang": 3.21, "its_most_changed_bonds_free_and_adsorbed_ang": {"Hf–C": [[2.559, 2.503], [2.535, 2.479], [2.537, 2.558], [2.512, 2.506]], "Hf–N": [[2.036, 2.057], [2.042, 2.06], [2.047, 2.044]], "C–H": [[1.09, 1.101], [1.101, 1.091], [1.094, 1.088], [1.1, 1.102]]}, "largest_move_in_the_slab_but_for_H_ang": {"S": 0.01}, "shortest_distance_to_its_periodic_images_ang": 5.05}, "parts_of_the_energy_eV": {"straining_the_slab": 0.0, "straining_the_adsorbate": 0.06, "between_its_periodic_images_without_the_slab": -0.01, "joining_the_two_in_those_shapes": -0.79}, "rVV10's_term_within_the_whole_eV": -0.64, "bader_charges_e": {"net_on_the_adsorbate's_atoms": 0.03}, "dipole_of_the_free_adsorbate_debye": 0.21, "shift_of_the_vacuum_level_on_adsorption_eV": -0.19, "structure": {"about": "In Å, from the slab's nearest atom, with z along the outward normal.", "cell_ang": [[12.682, 0.0, 0.0], [-6.341, 10.983, 0.0], [0.0, 0.0, 27.0]], "adsorbate": ["Hf 4.74 1.19 4.42", "C 4.11 3.49 3.49", "C 3.65 3.40 4.83", "C 4.78 3.33 5.68", "C 5.94 3.35 4.86", "C 5.52 3.45 3.51", "H 3.49 3.55 2.61", "H 2.62 3.39 5.14", "H 4.76 3.25 6.75", "H 6.96 3.29 5.21", "H 6.16 3.48 2.64", "C 2.77 -0.99 3.68", "N 2.96 0.45 3.69", "C 1.75 1.08 3.22", "H 1.85 -1.27 4.23", "H 2.67 -1.39 2.66", "H 3.60 -1.51 4.17", "H 1.84 2.17 3.19", "H 1.49 0.74 2.21", "H 0.89 0.82 3.86", "C 5.94 -0.20 6.92", "N 4.75 0.15 6.18", "C 3.57 0.00 7.00", "H 6.83 -0.10 6.29", "H 6.08 0.44 7.81", "H 5.89 -1.24 7.28", "H 3.59 0.65 7.89", "H 2.67 0.25 6.43", "H 3.46 -1.03 7.36", "C 7.74 0.92 3.26", "N 6.45 0.37 3.62", "C 6.51 -1.08 3.50", "H 8.03 0.62 2.24", "H 7.75 2.00 3.31", "H 8.53 0.54 3.93", "H 7.30 -1.50 4.14", "H 6.72 -1.39 2.47", "H 5.57 -1.54 3.80"], "nearest_atoms_of_the_slab": ["S 0.00 0.00 0.00", "S 9.52 0.00 0.00", "S 6.34 0.00 0.00", "S 3.18 0.00 0.01", "S 1.59 2.75 0.00", "S 4.76 2.74 0.00", "S 7.93 -2.74 0.01", "S 7.93 2.75 0.01", "S 1.59 -2.74 0.01", "S 3.17 5.49 0.01", "S 6.34 5.49 0.01", "S 4.76 -2.74 0.01", "W 1.59 0.92 -1.56", "W 7.93 0.92 -1.56"]}}, "orbital_levels_from_the_vacuum_eV": {"about": "A thin slab's edges differ from a thick crystal's, and may be those of either face. An empty level within 1.2 eV of the vacuum is left out.", "r²SCAN+rVV10": {"clean_slab_over_the_whole_zone": {"highest_filled": -5.95, "lowest_empty": -3.98}, "free_adsorbate": {"highest_filled": -4.55}, "clean_slab_on_the_mesh": {"highest_filled": -6.01, "lowest_empty": -3.9}, "with_the_adsorbate_on_the_mesh": {"highest_filled": -4.68, "lowest_empty": -3.71, "shares_of_those_on_the_adsorbate": [1.0, 0.0]}}, "HSE06": {"clean_slab_over_the_whole_zone": {"highest_filled": -6.12, "lowest_empty": -3.79}, "free_adsorbate": {"highest_filled": -5.15}, "clean_slab_on_the_mesh": {"highest_filled": -6.19, "lowest_empty": -3.69}, "with_the_adsorbate_on_the_mesh": {"highest_filled": -5.26, "lowest_empty": -3.58, "shares_of_those_on_the_adsorbate": [1.0, 0.0]}}}, "runs_below": "They are those on the slab with its adsorbate, and any that ran out of memory. The references' had like inputs, and are left out with their warnings. The first steps were stopped after six on purpose, which the DFT code can call a failure.", "run_times": ["run in the DFT code that needed more memory, 5 runs: 83 to 1,363 s each on 8 vCPUs (AMD EPYC, Intel Xeon).", "relaxations with a learned potential, and not DFT (86 atoms): 51 s on one shared H100.", "search for poses with the learned potential PET-MAD-S 1.6.0 and D3, 2 runs (86 atoms): 872 to 1,441 s each on 16 vCPUs (AMD EPYC, Intel Xeon).", "r²SCAN+rVV10 first steps from several poses in the DFT code, 4 runs (86 atoms): 635 to 1,982 s each on 8 vCPUs (Intel Xeon).", "r²SCAN+rVV10 relaxation, 6 runs (86 atoms): 56 to 748 s each on 8 vCPUs (AMD EPYC, Intel Xeon).", "r²SCAN+rVV10 single point, 2 runs (86 atoms): 458 to 664 s each on 16 vCPUs (AMD EPYC, Intel Xeon).", "rev-vdW-DF2 and RPBE single points (86 atoms): 104 s on 8 vCPUs (Intel Xeon).", "HSE06 single point (86 atoms): 552 s on 16 vCPUs (AMD EPYC).", "ωB97M-V single point (86 atoms): 2,051 s on 16 vCPUs (AMD EPYC)."]}